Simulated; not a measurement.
{"formula": "UCu2Si2", "space_group": "I4/mmm", "property": "optical response and colour of a metal", "method": {"name": "r²SCAN", "program": "dft", "known_error": "In our tests on 21 metals, its reflectance near 633 nm missed the measured one by 4 percentage points in the median, but by 19 to 28 in copper, TiN and AuAl₂, and in an earlier test by 38 in VN."}, "notes": ["The spectrum is that of independent particles, without local fields or spin–orbit coupling. The free electrons' damping isn't calculated, but taken as 0.1 eV. The transitions between bands are smeared by 0.1 eV, and their lifetimes, which would smooth peaks and dips, are left out.", "A reflectance is a flat surface's at normal incidence, and the colour is that of its mirror reflection in daylight. They and ε are means over polarisations. The film is free-standing and has that mean ε, and the sunlight is AM1.5G. The sphere is far smaller than the wavelength, and a value for a range is a mean over photon energy.", "The lowest plasmon is taken as the first energy at which ε₁ rises through zero with an ε₂ under 2, or under 5 if that zero is sharp. The strongest peak of energy loss can lie far higher. Over 8 eV ε₁ often grazes zero, so the plasmon can be many eV wide, and another zero could have counted. Its energy hasn't been tested against measurement.", "The remaining notes are on the crystal's structure and ground state.", "A partly filled 5f shell has several states in r²SCAN, and a calculation can end in one that is up to 0.1 eV per atom above the lowest, with another gap and another ranking of the magnetic orders. In our tests, r²SCAN's volumes for metals with moments on uranium ran from 4% too small to 7% too large.", "DFT can miss strong correlation in the 5f bands of uranium, so the real states at the Fermi level may be quite different.", "r²SCAN can give a metal moments that are too large, or that the real one lacks, and can choose the wrong order."], "caution": "The crystal's structure or ground state is in some doubt; see the notes after the results.", "values": {"unscreened_plasma_energy_of_free_electrons_eV": 2.69, "least_unscreened_plasma_energy_over_polarisations_eV": 2.06, "polarisation_of_plasmon_and_onset": "across c", "lowest_plasmon_eV": 16.54, "interband_onset_eV": null, "reflectance_percent": {"450 nm": 48, "550 nm": 50, "633 nm": 52, "650 nm": 52}, "permittivity_at_633_nm": {"ε1": 4.0, "ε2": 21}, "interband_ε2": {"0.5 eV": 55, "0.75 eV": 43, "1 eV": 38, "1.25 eV": 24, "1.5 eV": 18, "2 eV": 21, "3 eV": 16, "5 eV": 9.3}, "colour_CIELAB": {"L*": 76, "a*": 1, "b*": 2, "C*": 3}, "sunlight_absorbed_by_an_opaque_piece_percent": 47, "daylight_through_a_10_nm_film_percent": 24, "width_of_hyperbolic_range_eV": 0.0, "absorption_of_a_small_sphere_in_water_um2_per_um3": {"400 to 700 nm": 13, "700 to 1350 nm": 5.3}, "mean_interband_ε2_from_800_to_2500_nm": 35}, "structure": {"cell": {"a": 3.983, "c": 9.992}, "sites": [["U", "2a", 0, 0, 0], ["Cu", "4d", 0, 0.5, 0.25], ["Si", "4e", 0, 0, 0.3807]], "relaxed_in": "r²SCAN", "starting_structure": "a measured one from the Crystallography Open Database"}, "ground_state": {"method": "r²SCAN", "program": "dft", "energy_above_hull_meV_per_atom": 0, "magnetic_order": "antiferromagnetic"}, "notes_on_the_results": {"notes": ["The free electrons' plasma energy is 2.69 eV (3.0 across c and 2.1 along c). The plasmon is given for light polarised across c, where the crystal conducts best. That polarisation's ε₁ first rises through zero at 0.53 eV, but with an ε₂ of 38 that is too damped to count as a plasmon. The lowest zero that is sharp, or has little loss, is the plasmon at 16.54 eV.", "Up to 8 eV, the mean ε₂ of the transitions between bands has a local peak of 12 at 5.4 eV. For light polarised across c, the ε₂ of the transitions between bands is already over 1 at 0.3 eV, the lowest energy that is looked at, so no onset is given. A clear window, in which it stays under 1 just above the plasmon, is looked for only where the plasmon lies under 5 eV.", "At 633 nm, by axis, ε is 6.7 + 21i across c and −1.5 + 22i along c. Depending on the polarisation, it reflects 50% across c and 57% along c, a contrast of 6 points by the unrounded values.", "The absorption of a small sphere of it in water has no strong, clear peak between 0.5 and 5 eV, but rises to 41 μm² per μm³ by 5 eV. The sphere's plasmon needs ε₁ near −3.5 and a small ε₂.", "From 0.68 eV to 1.35 eV, ε₁ is negative for one polarisation and positive for another, and that is the widest of several such stretches. But to count as hyperbolic it has to be larger in size than ε₂ in both, and no such range is 0.05 eV wide. Within that stretch it comes nearest at 0.97 eV, where ε is 9.6 + 38i across c and −10 + 43i along c.", "r²SCAN puts the filled d bands of Cu too high, so any transitions from them begin too low, in a true metal by some tenths of an eV. These are the figures of the magnetic order that is given, and can change much with that order. The plasma energy and colour can be far off if the moments are false. Correlation, which makes the electrons of a narrow f band heavier, is left out, so the real plasma energies are probably lower. r²SCAN misplaces the f levels of uranium, so the transitions from or to them are unreliable.", "The remaining notes are on the crystal's structure and ground state.", "The ground state's moments on uranium are the spins alone, without the orbital moments that spin–orbit coupling brings. The real moments on uranium, and their order, may be quite different, and in many such metals they vanish."]}, "run_times": {"this_property": ["r²SCAN single point with independent-particle optics (10 atoms, 588 k-points, 72 empty bands, spin-polarised): 38 min on 16 vCPUs (AMD EPYC)."]}}